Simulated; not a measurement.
{"series": "Ions by the loss of O from POBrₙ, in the gas", "what_changes": "the number of Br ligands, n", "about": "These values are gathered from the members' own records, and the series may have further members that aren't given here. A pair of members is compared in the methods that have both. The methods disagree on it if two put it in opposite orders, each by more than any stated margin, and it's otherwise too close to tell if one is within that margin. Signs are counted likewise. A percentage is null where the mean size is within the margin. Agreement between methods doesn't show that they're right.", "quantities": [{"quantity": "the threshold at 0 K of dissociative attachment, with the electron on what is lost, in eV", "methods_and_checks": ["A threshold is the least energy that an electron has to bring for the parts at rest, with no barrier or resonance calculated, and a negative one means that the step gives out energy. Single points in PySCF, in a triple-zeta basis with diffuse functions (quadruple zeta for CCSD(T)), on ωB97X-D3(BJ) structures, with a shared spin–orbit shift and, unless the value is vertical, zero-point energy. A member may never have been made. Each ion has the lowest form that any start reached. Other isomers weren't searched for, and may lie lower. Thresholds of attachment aren't checked against measurements."], "members": [{"member": "e⁻ + PO → P + O⁻", "ωB97M-V": 4.76, "PBE0-D3(BJ)": 4.58, "r²SCAN-D4": 4.6, "B2GP-PLYP-D3(BJ)": 4.67, "CCSD(T)": 4.6}, {"member": "e⁻ + POBr → PBr + O⁻", "ωB97M-V": 5.07, "PBE0-D3(BJ)": 4.83, "r²SCAN-D4": 4.88, "B2GP-PLYP-D3(BJ)": 4.98, "CCSD(T)": 5.01}, {"member": "e⁻ + POBr2 → PBr2 + O⁻", "ωB97M-V": 3.34, "PBE0-D3(BJ)": 3.41, "r²SCAN-D4": 3.53, "B2GP-PLYP-D3(BJ)": 3.42, "CCSD(T)": 3.41}, {"member": "e⁻ + POBr3 → PBr3 + O⁻", "ωB97M-V": 3.57, "PBE0-D3(BJ)": 3.63, "r²SCAN-D4": 3.7, "B2GP-PLYP-D3(BJ)": 3.68, "CCSD(T)": 3.69}], "agreement": {"margin": 0.05, "all methods": {"on_each_member's_sign": {"agree": 4, "disagree": 0}, "on_each_pair's_order": {"agree": 6, "disagree": 0}}, "PBE0-D3(BJ) against ωB97M-V": {"on_each_member's_sign": {"agree": 4, "disagree": 0}, "on_each_pair's_order": {"agree": 6, "disagree": 0}, "mean_difference": -0.0725, "mean_absolute_difference_as_percent_of_the_mean_size": 3.3, "mean_absolute_difference_in_changes_between_members_as_percent_of_their_mean_size": 18.3}, "r²SCAN-D4 against ωB97M-V": {"on_each_member's_sign": {"agree": 4, "disagree": 0}, "on_each_pair's_order": {"agree": 6, "disagree": 0}, "mean_difference": -0.0075, "mean_absolute_difference_as_percent_of_the_mean_size": 4.0, "mean_absolute_difference_in_changes_between_members_as_percent_of_their_mean_size": 22.4}, "B2GP-PLYP-D3(BJ) against ωB97M-V": {"on_each_member's_sign": {"agree": 4, "disagree": 0}, "on_each_pair's_order": {"agree": 6, "disagree": 0}, "mean_difference": 0.0025, "mean_absolute_difference_as_percent_of_the_mean_size": 2.2, "mean_absolute_difference_in_changes_between_members_as_percent_of_their_mean_size": 12.1}, "CCSD(T) against ωB97M-V": {"on_each_member's_sign": {"agree": 4, "disagree": 0}, "on_each_pair's_order": {"agree": 6, "disagree": 0}, "mean_difference": -0.0075, "mean_absolute_difference_as_percent_of_the_mean_size": 2.4, "mean_absolute_difference_in_changes_between_members_as_percent_of_their_mean_size": 15.2}}}, {"quantity": "the threshold at 0 K of dissociative ionisation, in eV", "methods_and_checks": ["A threshold is the least energy that an electron has to bring for the parts at rest, with no barrier or resonance calculated, and a negative one means that the step gives out energy. Single points in PySCF, in a triple-zeta basis with diffuse functions (quadruple zeta for CCSD(T)), on ωB97X-D3(BJ) structures, with a shared spin–orbit shift and, unless the value is vertical, zero-point energy. A member may never have been made. Each ion has the lowest form that any start reached. Other isomers weren't searched for, and may lie lower. The check that follows covers only the members that are marked as within it. On 16 measured thresholds of dissociative ionisation (of halomethanes, three hydrides and three carbonyls), ωB97M-V is off by a mean of 0.25 eV (2.1%), which passes the limit of 3% that was set beforehand, as do its trends."], "members": [{"member": "e⁻ + PO → P⁺ + O + 2 e⁻", "ωB97M-V": 16.48, "PBE0-D3(BJ)": 16.46, "r²SCAN-D4": 16.7, "B2GP-PLYP-D3(BJ)": 16.39, "CCSD(T)": 16.48}, {"member": "e⁻ + POBr → PBr⁺ + O + 2 e⁻", "ωB97M-V": 15.4, "PBE0-D3(BJ)": 15.25, "r²SCAN-D4": 15.45, "B2GP-PLYP-D3(BJ)": 15.3, "CCSD(T)": 15.37}, {"member": "e⁻ + POBr2 → PBr2⁺ + O + 2 e⁻", "ωB97M-V": 13.17, "PBE0-D3(BJ)": 13.27, "r²SCAN-D4": 13.49, "B2GP-PLYP-D3(BJ)": 13.19, "CCSD(T)": 13.21}, {"member": "e⁻ + POBr3 → PBr3⁺ + O + 2 e⁻", "ωB97M-V": 14.4, "PBE0-D3(BJ)": 14.18, "r²SCAN-D4": 14.3, "B2GP-PLYP-D3(BJ)": 14.31, "CCSD(T)": 14.45}], "agreement": {"margin": 0.05, "all methods": {"on_each_member's_sign": {"agree": 4, "disagree": 0}, "on_each_pair's_order": {"agree": 6, "disagree": 0}}, "PBE0-D3(BJ) against ωB97M-V": {"on_each_member's_sign": {"agree": 4, "disagree": 0}, "on_each_pair's_order": {"agree": 6, "disagree": 0}, "mean_difference": -0.0725, "mean_absolute_difference_as_percent_of_the_mean_size": 0.8, "mean_absolute_difference_in_changes_between_members_as_percent_of_their_mean_size": 10.0}, "r²SCAN-D4 against ωB97M-V": {"on_each_member's_sign": {"agree": 4, "disagree": 0}, "on_each_pair's_order": {"agree": 6, "disagree": 0}, "mean_difference": 0.122, "mean_absolute_difference_as_percent_of_the_mean_size": 1.2, "mean_absolute_difference_in_changes_between_members_as_percent_of_their_mean_size": 13.1}, "B2GP-PLYP-D3(BJ) against ωB97M-V": {"on_each_member's_sign": {"agree": 4, "disagree": 0}, "on_each_pair's_order": {"agree": 6, "disagree": 0}, "mean_difference": -0.065, "mean_absolute_difference_as_percent_of_the_mean_size": 0.5, "mean_absolute_difference_in_changes_between_members_as_percent_of_their_mean_size": 3.3}, "CCSD(T) against ωB97M-V": {"on_each_member's_sign": {"agree": 4, "disagree": 0}, "on_each_pair's_order": {"agree": 6, "disagree": 0}, "mean_difference": 0.015, "mean_absolute_difference_as_percent_of_the_mean_size": 0.2, "mean_absolute_difference_in_changes_between_members_as_percent_of_their_mean_size": 2.6}}}, {"quantity": "the threshold at 0 K of dissociative attachment, with the electron on what remains, in eV", "methods_and_checks": ["A threshold is the least energy that an electron has to bring for the parts at rest, with no barrier or resonance calculated, and a negative one means that the step gives out energy. Single points in PySCF, in a triple-zeta basis with diffuse functions (quadruple zeta for CCSD(T)), on ωB97X-D3(BJ) structures, with a shared spin–orbit shift and, unless the value is vertical, zero-point energy. A member may never have been made. Each ion has the lowest form that any start reached. Other isomers weren't searched for, and may lie lower. Thresholds of attachment aren't checked against measurements."], "members": [{"member": "e⁻ + PO → P⁻ + O", "ωB97M-V": 5.45, "PBE0-D3(BJ)": 5.18, "r²SCAN-D4": 5.32, "B2GP-PLYP-D3(BJ)": 5.38, "CCSD(T)": 5.31}, {"member": "e⁻ + POBr → PBr⁻ + O", "ωB97M-V": 5.23, "PBE0-D3(BJ)": 4.99, "r²SCAN-D4": 5.19, "B2GP-PLYP-D3(BJ)": 5.16, "CCSD(T)": 5.13}, {"member": "e⁻ + POBr2 → PBr2⁻ + O", "ωB97M-V": 2.97, "PBE0-D3(BJ)": 3.09, "r²SCAN-D4": 3.4, "B2GP-PLYP-D3(BJ)": 3.05, "CCSD(T)": 2.93}, {"member": "e⁻ + POBr3 → PBr3⁻ + O", "ωB97M-V": 3.42, "PBE0-D3(BJ)": 3.25, "r²SCAN-D4": 3.34, "B2GP-PLYP-D3(BJ)": 3.37, "CCSD(T)": 3.41}], "agreement": {"margin": 0.05, "all methods": {"on_each_member's_sign": {"agree": 4, "disagree": 0}, "on_each_pair's_order": {"agree": 5, "disagree": 1}}, "PBE0-D3(BJ) against ωB97M-V": {"on_each_member's_sign": {"agree": 4, "disagree": 0}, "on_each_pair's_order": {"agree": 6, "disagree": 0}, "mean_difference": -0.14, "mean_absolute_difference_as_percent_of_the_mean_size": 4.7, "mean_absolute_difference_in_changes_between_members_as_percent_of_their_mean_size": 13.4}, "r²SCAN-D4 against ωB97M-V": {"on_each_member's_sign": {"agree": 4, "disagree": 0}, "on_each_pair's_order": {"agree": 5, "disagree": 1}, "mean_difference": 0.045, "mean_absolute_difference_as_percent_of_the_mean_size": 4.0, "mean_absolute_difference_in_changes_between_members_as_percent_of_their_mean_size": 18.6}, "B2GP-PLYP-D3(BJ) against ωB97M-V": {"on_each_member's_sign": {"agree": 4, "disagree": 0}, "on_each_pair's_order": {"agree": 6, "disagree": 0}, "mean_difference": -0.0275, "mean_absolute_difference_as_percent_of_the_mean_size": 1.6, "mean_absolute_difference_in_changes_between_members_as_percent_of_their_mean_size": 5.1}, "CCSD(T) against ωB97M-V": {"on_each_member's_sign": {"agree": 4, "disagree": 0}, "on_each_pair's_order": {"agree": 6, "disagree": 0}, "mean_difference": -0.0725, "mean_absolute_difference_as_percent_of_the_mean_size": 1.7, "mean_absolute_difference_in_changes_between_members_as_percent_of_their_mean_size": 4.9}}}]}